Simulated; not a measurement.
{"title": "Al(CH₃)₃(g) + H* → Al(CH₃)₂* + CH₄(g), at a surface Si atom on H-covered 4H-SiC(11-20)", "sort": "exchange with a surface group", "process": "epitaxy on 4H-SiC from the vapour, or its doping, pretreatment or contamination", "equation": "Al(CH₃)₃(g) + H* → Al(CH₃)₂* + CH₄(g)", "surface": "H-covered 4H-SiC(11-20): the unreconstructed a-plane. Each dangling bond bears H. The site is a surface Si atom. In the equation, * marks a group on the surface.", "molecules": ["trimethylaluminium"], "series": [{"series": "exchange with a surface group, as the face changes (reaction: Al(CH₃)₃(g) + H* → Al(CH₃)₂* + CH₄(g); crystal: 4H-SiC; cover of the other sites: H)", "what_changes": "the face", "here": "(11-20), at a surface Si atom"}, {"series": "exchange with a surface group, as the reaction changes (crystal: 4H-SiC; face: (11-20); cover of the other sites: H; at a surface Si atom)", "what_changes": "the reaction", "here": "Al(CH₃)₃(g) + H* → Al(CH₃)₂* + CH₄(g)"}], "method": {"slab": "The slab has 5 atomic layers, and was built at the bulk's r²SCAN+rVV10 lattice constants. Its lowest layer is held, as is the underside's ending of H. The top's reconstruction and cover were chosen, and weren't tested against others. For this record DFT relaxed all but the 32 held atoms of the slab's 112 (Si₄₀C₄₀H₃₂), in a periodic cell of 10.65 by 10.07 Å at 90° (1.07 nm²) that is 25 Å high. Any DFT that went into making the slab beforehand, as for its lattice constants, was done in our DFT code, another plane-wave PAW code.", "dft": "Plane-wave PAW DFT in VASP 6.6.1, with a cutoff of 500 eV, a 2×2 mesh of k-points shifted from Γ by 0.5 and 0.5 of a step, Gaussian smearing of 0.02 eV and a dipole correction. Each gas is one molecule in a box, at the same cutoff. The PAW datasets are VASP's Al, C_GW_new, H_GW and Si, whose projectors are applied in real space on slabs. Structures were converged on r²SCAN+rVV10's own forces, to 0.03 eV/Å unless a doubt says otherwise, by our optimiser, in which a learned potential only chooses the next point. Each energy is then a single point from a fresh start, with its total moment held at a whole number. Where a closed shell on a slab had orbitals that polarise easily, or a narrow gap, a start with opposed moments was tried too, and a triplet if that won, if the gap was narrow or, in r²SCAN+rVV10, if one atom had filled and empty levels close together. A molecule with a small gap was tried at other total moments. Other methods began from r²SCAN+rVV10's moments, and on a slab kept an open shell's total. The lowest state is given, and that search can miss a lower one. The values in HSE06-D3(BJ), rev-vdW-DF2 and RPBE are such single points on r²SCAN+rVV10's structures, and not those methods' own minima or saddles. RPBE has no dispersion term, so can put a state that dispersion binds, as it does a large adsorbed molecule, far too high. Short launches in RPBE start each run, seed its spins, and print the charges of r²SCAN+rVV10's orbitals, which they then hold still. Their energies and forces, of which VASP can warn, aren't used.", "search": "Paths were searched with the potential PET-MAD (PET-MAD-S 1.6, learned from r²SCAN without spin), with D3(BJ) added. From 1 choice of reacting atoms it relaxed 112 poses with the bonds half made, tried to climb from 16 of them to saddles, and drove the bonds from 10 other starts, and found 17 paths, repeats included. 4 of the lowest paths were then tried in DFT. The record gives one that runs downhill from the gas if there is one, and otherwise the lowest, preferring those without side reactions. Each saddle has a negative curvature in DFT, and was followed down on both sides. A lower path, or another reaction altogether, may exist. Any barrier between the gas and the path's start wasn't searched for in DFT.", "clusters": "A value “on a cluster” is the slab's in HSE06-D3(BJ), plus the named method's less HSE06-D3(BJ)'s on C6H19AlSi, which is cut from each structure around the reacting atoms, with H on its 7 cut bonds. A gas is its own cluster. Those runs are PySCF's, all-electron and scalar-relativistic (X2C), with density fitting and no counterpoise correction. The functionals are in x2c-TZVPPall with added diffuse functions, and the VV10 and rVV10 terms are evaluated on densities that were converged without them. CCSD(T) is on restricted Hartree–Fock orbitals in x2c-TZVPPall, with a frozen core, and without the empty natural orbitals that MP2 and HSE06 hardly fill. MP2 adds those orbitals and the step to x2c-QZVPPall with diffuse functions, without extrapolating. Whatever the cluster leaves out, such as most of a molecule's binding by dispersion, stays the hybrid's. As a test of the cut, the change from r²SCAN+rVV10 to HSE06-D3(BJ) in the barrier differs by 0.01 eV between cluster and slab, or 0% of that value. In six other cases, ωB97M-V's values on a cluster lay a mean 0.07 eV (6%) from its values on the whole slab in our DFT code, mostly binding more, and 0.19 eV (25%) for one adsorption.", "zero_point_terms": "They are harmonic, from the vibrations of 20 atoms at and around the reacting bonds, with all the others held. Each is for r²SCAN+rVV10's own states, and needn't suit a method whose value is between others. DFT's are from central differences of 0.03 Å, which soften the turning of an X–H, so that a free H₂'s or HF's reads up to about 200i cm⁻¹. "}, "known_errors": ["This sort of step hasn't been checked against measurements. Where 17 of our saddles' energies from the gas were set against experiments, mostly for small molecules on silicon and metals, r²SCAN+rVV10 was off by 0.38 eV on average (70% of their mean size), and too low in 16. On the same structures the error was 0.30 eV (55%) in rev-vdW-DF2, 0.28 eV (51%) in RPBE. These checks, and any counts of repeated searches, are from calculations in our DFT code, another code. On our DFT code's structures for 81 cases, VASP's barriers and energies differed from that code's by a mean 0.016 eV in r²SCAN+rVV10 (1.4% of their mean size), by 0.009 eV or less in HSE06-D3(BJ) and RPBE (under 1%), and by 0.031 eV in rev-vdW-DF2 (3%). In the 38 quickest of 64 cases that were repeated whole, r²SCAN+rVV10's values differed by a median 0.013 eV (1%). But three of those searches ended with another path or site, and had values up to fourfold, or 1.5 eV, apart.", "In 94 random steps of this kind, a second search with two to four times the tries found a path more than 0.1 eV lower, or one with no barrier, in 6, where barriers averaged 1.0 eV. Six slower ones hadn't ended, and neither search can find a mechanism that wasn't among its routes.", "In our DFT code, a finer k-mesh moved barriers and reaction energies by under 0.01 eV on average (under 1%), and by 0.17 eV at most.", "Energies are electronic ones, extrapolated to no smearing, with no zero-point, thermal or entropy terms and no spin–orbit coupling. They hold for this slab and coverage, and the slab's size wasn't varied for this case."], "reacting_bonds": {"site_and_mechanism": "the two bonds swap partners", "bonds_to_form": ["Al113–Si9", "C114–H111"], "bonds_to_break": ["Al113–C114", "Si9–H111"]}, "outcome": "One saddle was found on the path.", "values": [{"quantity": "barrier", "definition": "The energy of the saddle less that of the path's start.", "eV": {"r²SCAN+rVV10": 1.63, "CCSD(T) on a cluster": 1.91, "HSE06-D3(BJ)": 1.66, "rev-vdW-DF2": 1.57, "RPBE": 1.74, "ωB97M-V on a cluster": 1.95}, "agreement": "The slab's 3 methods with dispersion span 0.09 eV, or 6% of r²SCAN+rVV10's value.", "zero_point_term_to_add_eV": {"r²SCAN+rVV10": -0.01}}, {"quantity": "saddle's energy from the gas", "definition": "The energy of the saddle less that of the reactants apart. It's negative where the saddle lies below the gas's level.", "eV": {"r²SCAN+rVV10": 0.97, "CCSD(T) on a cluster": 1.19, "HSE06-D3(BJ)": 0.89, "rev-vdW-DF2": 0.94, "RPBE": 1.93, "ωB97M-V on a cluster": 1.23}, "agreement": "The slab's 3 methods with dispersion agree on the sign, and span 0.08 eV, or 8% of r²SCAN+rVV10's value. RPBE, without dispersion, has the same sign as r²SCAN+rVV10.", "zero_point_term_to_add_eV": {"r²SCAN+rVV10": 0.01}}, {"quantity": "reverse barrier", "definition": "The energy of the saddle less that of the path's end.", "eV": {"r²SCAN+rVV10": 1.35, "CCSD(T) on a cluster": 1.66, "HSE06-D3(BJ)": 1.47, "rev-vdW-DF2": 1.36, "RPBE": 1.53, "ωB97M-V on a cluster": 1.63}, "agreement": "The slab's 3 methods with dispersion span 0.12 eV, or 9% of r²SCAN+rVV10's value.", "zero_point_term_to_add_eV": {"r²SCAN+rVV10": -0.09}}, {"quantity": "largest rise", "definition": "Each method's own largest rise from one state to a later one, between the reactants and the products, among the states that it calculated. In r²SCAN+rVV10 it's from the path's start to the saddle.", "eV": {"r²SCAN+rVV10": 1.63, "CCSD(T) on a cluster": 1.91, "HSE06-D3(BJ)": 1.66, "rev-vdW-DF2": 1.57, "RPBE": 1.93, "ωB97M-V on a cluster": 1.95}, "agreement": "The slab's 3 methods with dispersion span 0.09 eV, or 6% of r²SCAN+rVV10's value.", "zero_point_term_to_add_eV": {"r²SCAN+rVV10": -0.01}}, {"quantity": "adsorption energy", "definition": "The energy of the path's start less that of the reactants apart. It's negative where the gas binds, before it reacts. Only places near the reacting sites were searched.", "eV": {"r²SCAN+rVV10": -0.66, "CCSD(T) on a cluster": -0.72, "HSE06-D3(BJ)": -0.77, "rev-vdW-DF2": -0.63, "RPBE": 0.19, "ωB97M-V on a cluster": -0.73}, "agreement": "The slab's 3 methods with dispersion agree on the sign, and span 0.14 eV, or 21% of r²SCAN+rVV10's value. RPBE, without dispersion, has the opposite sign to r²SCAN+rVV10.", "zero_point_term_to_add_eV": {"r²SCAN+rVV10": 0.03}}, {"quantity": "reaction energy", "definition": "The energy of the products apart less that of the reactants apart. It's negative where the step releases energy. The surface after was relaxed from this path's end, and may not be in its lowest form.", "eV": {"r²SCAN+rVV10": -0.18, "CCSD(T) on a cluster": -0.28, "HSE06-D3(BJ)": -0.38, "rev-vdW-DF2": -0.25, "RPBE": 0.25, "ωB97M-V on a cluster": -0.2}, "agreement": "The slab's 3 methods with dispersion agree on the sign, and span 0.20 eV, or 111% of r²SCAN+rVV10's value. RPBE, without dispersion, has the opposite sign to r²SCAN+rVV10.", "zero_point_term_to_add_eV": {"r²SCAN+rVV10": 0.06}}, {"quantity": "reaction energy before anything leaves", "definition": "The energy of the path's end less that of the reactants apart.", "eV": {"r²SCAN+rVV10": -0.38, "CCSD(T) on a cluster": -0.46, "HSE06-D3(BJ)": -0.58, "rev-vdW-DF2": -0.42, "RPBE": 0.4, "ωB97M-V on a cluster": -0.41}, "agreement": "The slab's 3 methods with dispersion agree on the sign, and span 0.20 eV, or 53% of r²SCAN+rVV10's value. RPBE, without dispersion, has the opposite sign to r²SCAN+rVV10.", "zero_point_term_to_add_eV": {"r²SCAN+rVV10": 0.1}}, {"quantity": "desorption energy of what leaves", "definition": "The energy of the products apart less that of the path's end. It includes the surface's relaxation afterwards, and no barrier to it was searched for.", "eV": {"r²SCAN+rVV10": 0.2, "CCSD(T) on a cluster": 0.19, "HSE06-D3(BJ)": 0.2, "rev-vdW-DF2": 0.17, "RPBE": -0.14, "ωB97M-V on a cluster": 0.21}, "agreement": "The slab's 3 methods with dispersion agree on the sign, and span 0.03 eV, or 15% of r²SCAN+rVV10's value. RPBE, without dispersion, has the opposite sign to r²SCAN+rVV10.", "zero_point_term_to_add_eV": {"r²SCAN+rVV10": -0.04}}], "rate_constants": {"about": "log₁₀ of rates in s⁻¹ over one saddle at one site, by harmonic transition-state theory. Each takes its method's energies, and r²SCAN+rVV10's quantum vibrations of the atoms that the zero-point terms cover, with those under 50 cm⁻¹ raised to that. The spread is that of the methods with dispersion. It isn't the whole error, since tunnelling, other paths, anharmonic motion and the other atoms' entropy are left out. None is given where a barrier is too low for the theory, or from a molecule that the method binds by under 3kT. They haven't been checked against measurements, and aren't rates of growth or etching.", "tables": [{"of": "From the gas over the saddle. It's for a free site and an ideal gas at 1 Torr, and holds while adsorbed molecules mostly desorb again. None is given where they would mostly fill the site.", "rates": [{"celsius": 1100, "log10_per_second": {"r²SCAN+rVV10": -2.8, "CCSD(T) on a cluster": -3.6, "HSE06-D3(BJ)": -2.5, "rev-vdW-DF2": -2.7, "RPBE": -6.3, "ωB97M-V on a cluster": -3.7}, "spread_in_decades": 1.2}, {"celsius": 1350, "log10_per_second": {"r²SCAN+rVV10": -2.1, "CCSD(T) on a cluster": -2.8, "HSE06-D3(BJ)": -1.8, "rev-vdW-DF2": -2.0, "RPBE": -5.1, "ωB97M-V on a cluster": -2.9}, "spread_in_decades": 1.1}, {"celsius": 1600, "log10_per_second": {"r²SCAN+rVV10": -1.6, "CCSD(T) on a cluster": -2.2, "HSE06-D3(BJ)": -1.3, "rev-vdW-DF2": -1.5, "RPBE": -4.1, "ωB97M-V on a cluster": -2.2}, "spread_in_decades": 0.9}]}, {"of": "From the path's start over the saddle. The molecule can desorb instead, so this doesn't rank gases by how readily they react.", "rates": [{"celsius": 1100, "log10_per_second": {"r²SCAN+rVV10": 6.4, "CCSD(T) on a cluster": 5.4, "HSE06-D3(BJ)": 6.3, "rev-vdW-DF2": 6.6, "RPBE": null, "ωB97M-V on a cluster": 5.2}, "spread_in_decades": 1.4}, {"celsius": 1350, "log10_per_second": {"r²SCAN+rVV10": 7.3, "CCSD(T) on a cluster": 6.4, "HSE06-D3(BJ)": 7.2, "rev-vdW-DF2": 7.5, "RPBE": null, "ωB97M-V on a cluster": 6.3}, "spread_in_decades": 1.2}, {"celsius": 1600, "log10_per_second": {"r²SCAN+rVV10": 8.0, "CCSD(T) on a cluster": 7.2, "HSE06-D3(BJ)": 7.9, "rev-vdW-DF2": 8.2, "RPBE": null, "ωB97M-V on a cluster": 7.1}, "spread_in_decades": 1.1}]}]}, "notes": ["HSE06-D3(BJ)'s exact exchange is on VASP's coarser grid (PRECFOCK = Fast). "], "states": {"about": "All of these are r²SCAN+rVV10's, unless a key names another method. An atom's number is its place in the cell, and a bonded neighbour is any atom within about 1.3 times the sum of the covalent radii, which at a saddle can be a mere contact. Energies count from the surface before the step, with any arriving gas far away. An imaginary wavenumber is from DFT's curvature along a direction that the optimiser's model gave, so its size is roughly a lower limit. Stiff vibrations are the harmonic ones above 1300 cm⁻¹, of the atoms around the reacting bonds alone. A slab's gap and edges are those of the whole thin slab at its k-points, surface states and underside included, so they aren't the material's own. Those points omit Γ, so they can overstate even the slab's gap, and serve only to compare states. Where a molecule has no bound empty level, its LUMO is a state of its box. The dipole is the whole cell's, and is positive where its positive end is on top. Bader's charges are from VASP's smooth valence density, in basins that critic2 found, and in tests lay up to 0.23 e from those of our DFT code (about 6% of Si's, and 10% of H's). ", "in_order": [{"state": "the surface before the step", "is": "a minimum", "lengths_Å": {"Si9–H111": 1.49}, "stiff_vibrations_per_cm": [2159, 3016, 3034], "bonded_neighbours_Å": {"Si9": "H111 1.49, C8 1.87, C11 1.87, C23 1.88", "H111": "Si9 1.49"}, "bader_charges_e": {"Si9": 2.73, "H111": -0.66}, "gap_eV": {"r²SCAN+rVV10": 3.95, "HSE06-D3(BJ)": 4.53}, "band_edges_from_the_vacuum_eV": {"r²SCAN+rVV10": {"highest_filled": -5.6, "lowest_empty": -1.64}, "HSE06-D3(BJ)": {"highest_filled": -5.99, "lowest_empty": -1.46}}, "dipole_e_Å": 0.0}, {"state": "the arriving gas", "is": "a molecule of AlC₃H₉", "lengths_Å": {"Al113–C114": 1.95}, "bonded_neighbours_Å": {"Al113": "C122 1.95, C114 1.95, C118 1.95", "C114": "H116 1.09, H117 1.09, H115 1.10, Al113 1.95"}, "bader_charges_e": {"Al113": 2.25, "C114": -0.7}, "homo_lumo_gap_eV": {"r²SCAN+rVV10": 5.74, "HSE06-D3(BJ)": 6.4}}, {"state": "the path's start", "is": "a minimum", "energy_eV": -0.66, "lengths_Å": {"Al113–Si9": 3.36, "C114–H111": 2.92, "Al113–C114": 1.96, "Si9–H111": 1.53}, "bonded_neighbours_Å": {"Si9": "H111 1.53, C8 1.85, C11 1.86, C23 1.87", "H111": "Si9 1.53, Al113 2.01", "Al113": "C114 1.96, C118 1.96, C122 1.97, H111 2.01", "C114": "H116 1.10, H117 1.10, H115 1.10, Al113 1.96"}, "bader_charges_e": {"Si9": 2.74, "H111": -0.73, "Al113": 2.26, "C114": -0.69, "sum over the atoms from the gas": 0.0}, "gap_eV": {"r²SCAN+rVV10": 3.95, "HSE06-D3(BJ)": 4.55}, "dipole_e_Å": -0.24, "other_bonds_since_the_reactants": "H111–Al113 formed"}, {"state": "the saddle", "is": "a saddle", "energy_eV": 0.97, "lengths_Å": {"Al113–Si9": 2.77, "C114–H111": 1.55, "Al113–C114": 2.13, "Si9–H111": 1.95}, "angles_deg": {"C114–Al113–Si9": 89, "H111–Si9–Al113": 37, "Al113–C114–H111": 51, "Si9–H111–C114": 167}, "imaginary_wavenumber_per_cm": 1226, "bonded_neighbours_Å": {"Si9": "C8 1.89, C11 1.89, C23 1.91, Al113 2.77", "H111": "Al113 1.67", "Al113": "H111 1.67, C118 1.95, C122 1.96, C114 2.13, Si9 2.77", "C114": "H116 1.09, H117 1.09, H115 1.10, Al113 2.13"}, "bader_charges_e": {"Si9": 1.95, "H111": -0.25, "Al113": 2.23, "C114": -0.54}, "gap_eV": {"r²SCAN+rVV10": 3.55, "HSE06-D3(BJ)": 4.13}, "dipole_e_Å": 0.06}, {"state": "the path's end", "is": "a minimum", "energy_eV": -0.38, "lengths_Å": {"Al113–Si9": 2.49, "C114–H111": 1.1, "Al113–C114": 3.04, "Si9–H111": 3.2}, "bonded_neighbours_Å": {"Si9": "C8 1.89, C11 1.90, C23 1.91, Al113 2.49", "H111": "C114 1.10", "Al113": "C122 1.96, C118 1.97, Si9 2.49", "C114": "H117 1.09, H115 1.09, H116 1.09, H111 1.10"}, "bader_charges_e": {"Si9": 1.46, "H111": -0.08, "Al113": 2.1, "C114": -0.01}, "gap_eV": {"r²SCAN+rVV10": 3.61, "HSE06-D3(BJ)": 4.21}, "dipole_e_Å": 0.1}, {"state": "the surface after the step", "is": "a minimum", "lengths_Å": {"Al113–Si9": 2.48}, "bonded_neighbours_Å": {"Si9": "C8 1.89, C11 1.90, C23 1.91, Al113 2.48", "Al113": "C122 1.96, C118 1.97, Si9 2.48"}, "bader_charges_e": {"Si9": 1.45, "Al113": 2.1}, "gap_eV": {"r²SCAN+rVV10": 3.45, "HSE06-D3(BJ)": 4.06}, "band_edges_from_the_vacuum_eV": {"r²SCAN+rVV10": {"highest_filled": -5.38, "lowest_empty": -1.93}, "HSE06-D3(BJ)": {"highest_filled": -5.77, "lowest_empty": -1.71}}, "dipole_e_Å": 0.01}, {"state": "the leaving gas", "is": "a molecule of CH₄", "lengths_Å": {"C114–H111": 1.09}, "bonded_neighbours_Å": {"H111": "C114 1.09", "C114": "H117 1.09, H111 1.09, H116 1.09, H115 1.09"}, "bader_charges_e": {"H111": -0.04, "C114": 0.1}, "homo_lumo_gap_eV": {"r²SCAN+rVV10": 9.68, "HSE06-D3(BJ)": 10.15}}]}, "structures": {"about": "Positions in Å of the reacting groups and the atoms that hold them, with the vacuum along +z. The slab is periodic in its plane, so two bonded atoms may be printed a cell apart. The minima and saddles are r²SCAN+rVV10's.", "the path's start": "C8 6.19 4.38 13.31; Si9 4.47 5.06 13.30; C11 4.46 6.92 13.32; C23 3.55 4.40 11.82; H111 3.76 4.56 14.56; Al113 3.93 4.40 16.56; C114 2.79 5.95 16.94; H115 2.76 6.08 18.03; H116 3.15 6.90 16.53; H117 1.75 5.82 16.62; C118 5.87 4.57 16.80; H119 6.07 4.58 17.88; H120 6.45 3.74 16.39; H121 6.29 5.51 16.41; C122 3.11 2.62 16.77; H123 3.69 1.78 16.38; H124 3.02 2.45 17.86; H125 2.09 2.54 16.38", "the saddle": "C8 6.20 4.39 13.30; Si9 4.44 5.04 13.42; C11 4.46 6.93 13.32; C23 3.55 4.41 11.85; H111 3.50 5.31 15.10; Al113 4.22 4.11 16.01; C114 3.01 5.79 16.49; H115 3.33 5.64 17.53; H116 3.22 6.84 16.26; H117 1.94 5.61 16.43; C118 6.02 4.50 16.67; H119 6.01 4.48 17.76; H120 6.77 3.76 16.35; H121 6.39 5.49 16.37; C122 3.14 2.59 16.60; H123 3.55 1.61 16.33; H124 3.12 2.63 17.70; H125 2.10 2.63 16.26", "the path's end": "C8 6.22 4.40 13.28; Si9 4.44 5.03 13.42; C11 4.45 6.92 13.33; C23 3.55 4.41 11.84; H111 3.11 6.25 16.07; Al113 4.16 4.12 15.72; C114 2.87 6.51 17.11; H115 3.56 6.03 17.80; H116 2.96 7.59 17.20; H117 1.85 6.19 17.32; C118 5.80 4.49 16.75; H119 5.62 4.40 17.83; H120 6.59 3.77 16.51; H121 6.21 5.49 16.57; C122 2.77 3.05 16.61; H123 3.00 1.98 16.55; H124 2.75 3.31 17.67; H125 1.76 3.18 16.21"}, "run_times": ["relaxations with the learned potential PET-MAD and D3(BJ) (112 atoms): 33 s on 8 vCPUs (AMD EPYC).", "search for the step's paths with the learned potential PET-MAD and D3(BJ) (125 atoms): 1,627 s on 16 vCPUs (AMD EPYC).", "single points of a molecule or a capped cluster in HSE06-D3(BJ), ωB97M-V, r²SCAN+rVV10, in a triple-zeta basis, in PySCF, 7 runs (5 to 27 atoms): 10 to 228 s each on 8 vCPUs (AMD EPYC, Intel Xeon).", "CCSD(T) of a molecule or a capped cluster in a triple-zeta basis, with MP2 in a quadruple-zeta one, in PySCF, 3 runs (5 to 14 atoms): 8 to 68 s each on 8 vCPUs (AMD EPYC, Intel Xeon).", "CCSD(T) of a molecule or a capped cluster in a triple-zeta basis, with MP2 in a quadruple-zeta one, in PySCF, 4 runs (22 to 27 atoms): 282 to 570 s each on 16 vCPUs (AMD EPYC, Intel Xeon)."]}